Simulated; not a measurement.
{"formula": "PbTe", "space_group": "Fm-3m", "property": "an insulator's gap by GW with its levels iterated, and r²SCAN's screening held", "method": {"name": "evGW₀, starting from the crystal as relaxed in r²SCAN+rVV10", "program": "VASP 6.6.1; our DFT code", "as_run": ["evGW₀, by VASP on top of our DFT code's G₀W₀, on the structure that r²SCAN+rVV10 relaxed in our DFT code, without spin–orbit coupling or phonons. The levels in G are iterated, while the orbitals and the screening stay r²SCAN's."], "by_quantity": ["band gap, least direct gap: evGW₀"], "in_general": "The quasiparticle levels are put back into the Green's function until they reproduce themselves, while the orbitals and the screening stay r²SCAN's. That suits s and p semiconductors, and fails where r²SCAN's bands are poor. Spin–orbit coupling and phonons are left out. On nine simple solids it missed measured gaps, with phonons' effect removed, by 0.1 eV on average and 0.4 at worst. Our DFT code calculates the first step and VASP the further cycles. Our own scripts extrapolate the first step in plane waves and k-points, add the cycles' change, and interpolate onto denser bands."}, "notes": ["evGW₀, by VASP on top of our DFT code's G₀W₀, on the structure that r²SCAN+rVV10 relaxed in our DFT code, without spin–orbit coupling or phonons. The levels in G are iterated, while the orbitals and the screening stay r²SCAN's.", "Convergence: the first step is our DFT code's, extrapolated in its k-mesh and basis. What the cycles add to it is VASP's, on 27 k-points with the screening cut off at 100 eV. The numerical error is about ±0.08 eV, its largest part from the first step's extrapolations.", "Spin–orbit coupling on Pb and Te can narrow the gap by tenths of an eV or more where their p or d states form a band edge, above all a degenerate one."], "structure": {"cell": {"a": 6.492}, "sites": [["Pb", "4a", 0, 0, 0], ["Te", "4b", 0.5, 0.5, 0.5]], "relaxed_in": "r²SCAN+rVV10", "starting_structure": "a measured one from the Crystallography Open Database"}, "values": {"band_gap_by_evGW₀_in_eV": 1.28, "least_direct_gap_by_evGW₀_in_eV": 1.28}, "notes_on_the_results": {"notes": ["Band gap by evGW₀: 1.28 eV, direct, at L.", "Between the two edge states r²SCAN gives a gap of 1.05 eV, one step of GW from it gives 1.24 and evGW₀ gives 1.28.", "One step keeps only the share Z of the correction, 0.77 at the top and 0.79 at the bottom, and iterating the levels restores part of the rest."], "on_the_method": {"caveats": ["The numerical error is about ±0.08 eV, its largest part from the first step's extrapolations."], "uncertainty_of_the_calculation": {"band gap": "0.08 eV"}}}, "run_times": {"this_calculation": ["Our DFT code, G₀W₀@r²SCAN quasiparticle energies with their ground state, 5 runs (2 atoms): from 3 s (2×2×2 k-mesh, 170 bands, 100 eV screening cutoff) to 2.3 min (2×2×2 k-mesh, 1,261 bands, 400 eV screening cutoff) on 4 vCPUs (Intel Xeon), summing to 3.9 min.", "Our DFT code, G₀W₀@r²SCAN quasiparticle energies with their ground state (2 atoms, 2×2×2 k-mesh, 2,301 bands, 600 eV screening cutoff): 10 min on 16 vCPUs (Intel Xeon).", "Our DFT code, r²SCAN+rVV10 single point with band energies (2 atoms, 5×5×5 k-mesh, bands at 17 k-points): 2 s on 4 vCPUs (Intel Xeon)."]}}